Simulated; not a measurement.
{"formula": "BaMg2Si2O7", "space_group": "C2/c", "property": "Seebeck coefficient against doping and temperature", "of": {"carriers": "electrons"}, "method": {"name": "Boltzmann equation at a constant relaxation time, on r²SCAN's bands with spin–orbit coupling", "program": "The DFT code and BoltzTraP2 26.3.1", "known_error": "In our only tests with gaps over 1 eV in r²SCAN, on three oxides and TiCoSb, whose gaps reach 2.2 eV, it fell short of all 14 measured coefficients, typically by a third. Our checks add no k-points between the lines that a note describes, so a value can occasionally be off by several times what they show, above all where many bands cross near an edge, as in a supercell."}, "notes": ["Each mass is that of one parabolic band with as many electrons and the same conductivity or Seebeck coefficient.", "The values without an axis are for grains of all orientations side by side. In so low a symmetry the axes are the conductivity's principal ones, which are found anew at each doping and temperature.", "While one sign of carrier conducts, the coefficient depends on how the relaxation time changes with energy, and not on its length. The second set of values has scattering in proportion to the density of states, which in doped crystals missed measurements by more, nearly always falling short, and sometimes had the wrong sign.", "The highest power factor is sought among the dopings of 10¹⁷ to 10²¹ per cm³ that give the coefficient the carriers' own sign, and leave the Fermi level within 0.5 eV of the gap.", "Doping only moves the Fermi level in the static crystal's bands, which is crude at 10²¹ per cm³. Phonon drag and polarons are left out, and whether the crystal can be so doped or so heated isn't calculated.", "The remaining notes are on the crystal's structure and ground state.", "The gap in r²SCAN is typically 20 to 30% too narrow, by our tests."], "caution": "Some of these results are doubtful; see the notes after them.", "structure": {"cell": {"a": 7.245, "b": 12.688, "c": 13.755, "beta": 90.21}, "sites": [["Ba", "8f", 0.1996, 0.0179, 0.1204], ["Mg", "4e", 0, 0.2293, 0.25], ["Mg", "4e", 0, 0.7691, 0.25], ["Mg", "8f", 0.0391, 0.235, 0.5095], ["Si", "8f", 0.1762, 0.3957, 0.6207], ["Si", "8f", 0.2142, 0.3729, 0.1337], ["O", "8f", 0.0049, 0.3204, 0.8654], ["O", "8f", 0.0762, 0.2741, 0.1138], ["O", "8f", 0.0911, 0.483, 0.1204], ["O", "8f", 0.1148, 0.1158, 0.9408], ["O", "8f", 0.1704, 0.1151, 0.2957], ["O", "8f", 0.222, 0.1418, 0.7536], ["O", "8f", 0.2514, 0.1394, 0.486]], "relaxed_in": "r²SCAN", "starting_structure": "a measured one from the Crystallography Open Database"}, "values": {"net_doping_per_cm3": [1e+18, 1e+19, 1e+20, 1e+21], "seebeck_coefficient_microvolt_per_K": {"300 K": [-386, -197, -60, null], "600 K": [-476, -281, -112, null], "900 K": [-530, -333, -152, null]}, "seebeck_coefficient_with_scattering_by_density_of_states_microvolt_per_K": {"300 K": [-342, -157, -38, null], "600 K": [-429, -236, -77, null], "900 K": [-481, -285, -111, null]}, "seebeck_coefficient_by_axis_microvolt_per_K": {"best conducting": {"300 K": [-386, -197, -60, null], "600 K": [-476, -281, -112, null], "900 K": [-530, -333, -152, null]}, "second": {"300 K": [-386, -197, -60, null], "600 K": [-476, -281, -112, null], "900 K": [-529, -333, -152, null]}, "third": {"300 K": [-386, -197, -60, null], "600 K": [-477, -282, -113, null], "900 K": [-531, -334, -153, null]}}, "conductivity_over_relaxation_time_1e18_per_ohm_m_s": {"300 K": [0.064, 0.64, 6.1, null], "600 K": [0.062, 0.62, 6.0, null], "900 K": [0.061, 0.61, 5.9, null]}, "conductivity_over_relaxation_time_by_axis_1e18_per_ohm_m_s": {"best conducting": {"300 K": [0.066, 0.66, 6.3, null], "600 K": [0.065, 0.64, 6.2, null], "900 K": [0.063, 0.63, 6.1, null]}, "second": {"300 K": [0.064, 0.63, 6.0, null], "600 K": [0.062, 0.62, 5.9, null], "900 K": [0.06, 0.6, 5.8, null]}, "third": {"300 K": [0.062, 0.62, 5.9, null], "600 K": [0.061, 0.6, 5.9, null], "900 K": [0.059, 0.59, 5.8, null]}}, "fermi_level_above_the_conduction_band_bottom_eV": {"300 K": [-0.05, 0.02, 0.17, null], "600 K": [-0.16, -0.03, 0.16, null], "900 K": [-0.28, -0.1, 0.14, null]}, "conductivity_mass_in_electron_masses": {"300 K": [0.44, 0.44, 0.46, null], "600 K": [0.45, 0.45, 0.47, null], "900 K": [0.46, 0.46, 0.48, null]}, "seebeck_mass_in_electron_masses": {"300 K": [0.43, 0.43, 0.44, null], "600 K": [0.44, 0.44, 0.45, null], "900 K": [0.44, 0.44, 0.45, null]}, "highest_power_factor_over_relaxation_time_1e10_W_per_m_K2_s": {"300 K": 2.7, "600 K": 7.6, "900 K": 14}, "doping_at_that_power_factor_per_cm3": {"300 K": 2e+19, "600 K": 7e+19, "900 K": 1e+20}, "seebeck_coefficient_at_that_power_factor_microvolt_per_K": {"300 K": -134, "600 K": -133, "900 K": -134}, "gap_of_these_bands_eV": 5.45}, "ground_state": {"method": "r²SCAN", "program": "dft", "energy_above_hull_meV_per_atom": 3, "magnetic_order": "none"}, "notes_on_the_results": {"notes": ["The bands have a gap of 5.45 eV, against a gap of 5.45 eV without spin–orbit coupling.", "The sums count the calculated bands' states within 1.2 eV of the band edges, with BoltzTraP2's limit on the Fermi function's argument (fd._FD_XMAX) set to 60. For the second set, our script finds the mean squared velocity at each energy in bins of 0.005 meV, on up to eight randomly shifted k-meshes.", "BoltzTraP2 interpolated the bands from 520 k-points that symmetry leaves distinct, and misses further points near the edges by about 2 meV. The crystal's lattice planes lie up to 13.8 Å apart, so each k-point near a band edge was put on a line of 16 across the zone, at right angles to those planes. As a check, the sums were repeated with lines of half as many, and with a Fourier series that is smoother from one line to the next, each time with other random shifts. That changes the given tables of Seebeck coefficients and conductivities by 2% or less, with a coefficient's size taken as at least 86 μV/K and at most 500.", "A null Seebeck coefficient at one doping is where the Fermi level would lie over 0.5 eV beyond the gap, which wasn't calculated."]}, "run_times": {"this_property": ["r²SCAN+SOC single point with band energies, 3 runs (48 atoms, 16 k-points): from 82 s (bands at 22 k-points) to 4.0 min (bands at 82 k-points) on 16 vCPUs (Intel Xeon), summing to 8.5 min.", "r²SCAN+SOC single point with band energies, 4 runs (48 atoms, 16 k-points): from 5.4 min (bands at 100 k-points) to 9.4 min (bands at 99 k-points) on 16 vCPUs (Intel Xeon), summing to 27 min.", "BoltzTraP2, band interpolation and Boltzmann transport, 3 runs (48 atoms, 31 bands): from 20 s (262 irreducible k-points) to 28 s (520 irreducible k-points) on 4 vCPUs (Intel Xeon), summing to 75 s.", "Together these used 9.6 vCPU-hours."]}}